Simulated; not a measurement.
{"formula": "FeRh5Al6", "space_group": "Immm", "property": "plasma frequency and Fermi velocity", "method": {"name": "r²SCAN", "program": "The DFT code and BoltzTraP2 26.3.1", "known_error": "In our tests on 28 metals, its plasma frequencies missed the measured ones by 13% in the median and were mostly too high, most of all in the magnets Fe and FeSn, at 1.7 and 2.6 times the measured."}, "notes": ["BoltzTraP2 interpolated the bands from 4057 irreducible k-points. The sums over the Fermi surface are at 300 K, without spin–orbit coupling. The plasma frequency is Drude's, unscreened. All electrons are taken to have one mean free path λ, which isn't calculated. Correlations that make electrons heavier are left out.", "These are the figures of the magnetic order that is given, and can change much with that order.", "The remaining notes are on the crystal's structure and ground state.", "r²SCAN puts the magnetic metals Cr, Fe and Co too low in energy beside many of their compounds, so one that has been made can seem unstable, most of all where that element is among its competing phases.", "r²SCAN can give a metal moments that are too large, or that the real one lacks, and can choose the wrong order."], "structure": {"cell": {"a": 4.179, "b": 5.914, "c": 12.537}, "sites": [["Fe", "2a", 0, 0, 0], ["Rh", "2d", 0.5, 0, 0.5], ["Rh", "4i", 0, 0, 0.3335], ["Rh", "4j", 0.5, 0, 0.1683], ["Al", "4h", 0, 0.2591, 0.5], ["Al", "8l", 0, 0.2451, 0.1629]], "relaxed_in": "r²SCAN", "starting_structure": "a calculated one from the Alexandria database"}, "values": {"plasma_frequency_eV": 3.93, "rms_fermi_velocity_1e5_m_per_s": 7.09, "resistivity_times_mean_free_path_1e-16_ohm_m2": 26.0, "lowest_plasma_frequency_eV": 3.93, "highest_plasma_frequency_eV": 3.94, "resistivity_times_mean_free_path_along_best_axis_1e-16_ohm_m2": 25.2, "resistivity_times_mean_free_path_along_worst_axis_1e-16_ohm_m2": 27.0}, "ground_state": {"method": "r²SCAN", "program": "dft", "energy_above_hull_meV_per_atom": 2, "magnetic_order": "antiferromagnetic"}, "notes_on_the_results": {"notes": ["The plasma frequency is 3.94 eV along b, 3.93 along a and 3.93 along c, with a root mean square of 3.93. On their own k-mesh, these sums have 0.15 states per eV and atom at the Fermi level.", "The resistivity times λ is 25.2 × 10⁻¹⁶ Ω m² along c, 26.0 along a and 27.0 along b, with a harmonic mean of 26.0."]}, "run_times": {"this_property": ["r²SCAN single point with band energies, 24 runs (24 atoms, 288 k-points, spin-polarised): from 84 s (bands at 77 k-points) to 3.1 min (bands at 369 k-points) on 16 vCPUs (AMD EPYC), summing to 57 min.", "BoltzTraP2, band interpolation and Boltzmann transport, 4 runs (24 atoms, 14 bands): from 6 s (77 irreducible k-points) to 24 s (1,550 irreducible k-points) on 4 vCPUs (AMD EPYC), summing to 53 s.", "BoltzTraP2, band interpolation and Boltzmann transport (24 atoms, 14 bands, 4,057 irreducible k-points): 70 s on 32 vCPUs (AMD EPYC).", "Together these used 16 vCPU-hours."]}}